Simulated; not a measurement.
{"formula": "Sr6PdPt", "space_group": "Amm2", "property": "optical response and colour of a metal", "method": {"name": "r²SCAN+rVV10", "program": "dft", "known_error": "In our tests on 21 metals, its reflectance near 633 nm missed the measured one by 4 percentage points in the median, but by 19 to 28 in copper, TiN and AuAl₂, and in an earlier test by 38 in VN."}, "notes": ["The spectrum is that of independent particles, without local fields or spin–orbit coupling. The free electrons' damping isn't calculated, but taken as 0.1 eV. The transitions between bands are smeared by 0.1 eV, and their lifetimes, which would smooth peaks and dips, are left out.", "A reflectance is a flat surface's at normal incidence, and the colour is that of its mirror reflection in daylight. They and ε are means over polarisations. The film is free-standing and has that mean ε, and the sunlight is AM1.5G. The sphere is far smaller than the wavelength, and a value for a range is a mean over photon energy.", "Local fields would change ε most for light polarised perpendicular to its layers.", "The lowest plasmon is taken as the first energy at which ε₁ rises through zero with an ε₂ under 2, or under 5 if that zero is sharp. The strongest peak of energy loss can lie far higher."], "structure": {"cell": {"a": 10.134, "b": 4.281, "c": 14.021}, "sites": [["Sr", "2a", 0, 0, 0], ["Sr", "2b", 0.5, 0, 0.1706], ["Sr", "4c", 0.1827, 0, 0.7332], ["Sr", "4c", 0.3232, 0, 0.4334], ["Pd", "2a", 0, 0, 0.3416], ["Pt", "2b", 0.5, 0, 0.8247]], "relaxed_in": "r²SCAN+rVV10", "starting_structure": "a calculated one from the Open Quantum Materials Database"}, "values": {"unscreened_plasma_energy_of_free_electrons_eV": 2.0, "least_unscreened_plasma_energy_over_polarisations_eV": 1.59, "polarisation_of_plasmon_and_onset": "along c", "lowest_plasmon_eV": 5.91, "interband_onset_eV": null, "reflectance_percent": {"450 nm": 41, "550 nm": 56, "633 nm": 63, "650 nm": 63}, "permittivity_at_633_nm": {"ε1": -7.3, "ε2": 8.4}, "interband_ε2": {"0.5 eV": 65, "0.75 eV": 47, "1 eV": 29, "1.25 eV": 18, "1.5 eV": 15, "2 eV": 7.8, "3 eV": 4.4, "5 eV": 2.7}, "plasmonic_quality_−ε1/ε2_at_633_nm": 0.87, "colour_CIELAB": {"L*": 80, "a*": -1, "b*": 16, "C*": 16}, "sunlight_absorbed_by_an_opaque_piece_percent": 40, "daylight_through_a_10_nm_film_percent": 52, "width_of_hyperbolic_range_eV": 0.0, "absorption_of_a_small_sphere_in_water_um2_per_um3": {"400 to 700 nm": 45, "700 to 1350 nm": 7.7}, "mean_interband_ε2_from_800_to_2500_nm": 32}, "ground_state": {"method": "r²SCAN+rVV10", "program": "dft", "energy_above_hull_meV_per_atom": 19, "magnetic_order": "none"}, "notes_on_the_results": {"notes": ["The free electrons' plasma energy is 2.00 eV (1.6 along a, 2.1 along b and 2.3 along c). The plasmon is given for light polarised along c, where the crystal conducts best. With the transitions between bands, the lowest plasmon lies at 5.91 eV, where that polarisation's ε₁ rises through zero and ε₂, with the free electrons' part, is 1.8. By axis, the lowest plasmons are: 6.35 eV along a, 6.06 eV (a zero at 0.35 eV is too damped) along b and 5.91 eV along c.", "For light polarised along c, the ε₂ of the transitions between bands is already over 1 at 0.3 eV, the lowest energy that is looked at, so no onset is given. A clear window, in which it stays under 1 just above the plasmon, is looked for only where the plasmon lies under 5 eV.", "At 633 nm, depending on the polarisation, it reflects 67% along a, 57% along b and 64% along c, a contrast of 10 points.", "Between 0.5 and 5 eV, a small sphere of it in water absorbs with its most prominent peak at 2.67 eV, where its cross-section for each volume is 66 μm² per μm³ and ε is −3.3 + 3.5i for the polarisation that absorbs most. By 5 eV that cross-section has risen further, to 95. The sphere's plasmon needs ε₁ near −3.5 and a small ε₂.", "From 5.91 eV to 6.92 eV, ε₁ is negative for one polarisation and positive for another, and that is the widest of several such stretches. But to count as hyperbolic it has to be larger in size than ε₂ in both, and no such range is 0.05 eV wide. Within that stretch it comes nearest at 6.08 eV, where ε is −0.32 + 1.2i along a, 0.03 + 1.8i along b and 0.23 + 1.9i along c."]}, "run_times": {"this_property": ["r²SCAN+rVV10 single point with independent-particle optics (8 atoms, 240 k-points, 120-point k-mesh for the optics, 169 bands, k·p interpolation between the k-points): 2.5 min on 4 vCPUs (AMD EPYC)."]}}